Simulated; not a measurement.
{"formula": "CaZrSb", "space_group": "P4/nmm", "property": "electric field gradients and quadrupole couplings", "method": {"name": "r²SCAN+rVV10", "program": "dft", "known_error": "In our tests on 74 crystals, 83 quadrupole couplings of various elements lay typically 10% from the measured ones, and within 25% four times in five, though small ones can be far off."}, "notes": ["The gradients are for atoms at rest. Vzz is the tensor's principal value of largest size. A coupling is the size of eQVzz/h, for the isotope's tabulated quadrupole moment Q (Stone, IAEA, INDC(NDS)-0833, 2021).", "Spin–orbit coupling is left out, which can move the gradients at and beside Sb. In our tests it moved some heavy elements' by next to nothing, and Bi's in Bi₂Se₃ by over half."], "caution": "Some of these results are doubtful; see the notes after them.", "structure": {"origin_choice": 2, "cell": {"a": 4.379, "c": 8.279}, "sites": [["Ca", "2c", 0.25, 0.25, 0.3446], ["Zr", "2a", 0.75, 0.25, 0], ["Sb", "2c", 0.25, 0.25, 0.7418]], "relaxed_in": "r²SCAN+rVV10", "starting_structure": "a calculated one from the Open Quantum Materials Database"}, "values": {"sites": {"Ca": {"Vzz_1e21_V_per_m2": -1.85, "asymmetry": 0.0, "isotope": "43Ca", "quadrupole_coupling_size_MHz": 1.83, "highest_NQR_line_MHz": 0.391}, "Zr": {"Vzz_1e21_V_per_m2": 3.07, "asymmetry": 0.0, "isotope": "91Zr", "quadrupole_coupling_size_MHz": 13.1, "highest_NQR_line_MHz": 3.92}, "Sb": {"Vzz_1e21_V_per_m2": 0.79, "asymmetry": 0.0, "Vzz_axis": "along c (towards a neighbouring Ca)", "isotope": "121Sb", "quadrupole_coupling_size_MHz": 10.4, "highest_NQR_line_MHz": 3.13}}}, "ground_state": {"method": "r²SCAN+rVV10", "program": "dft", "energy_above_hull_meV_per_atom": 21, "magnetic_order": "none"}, "notes_on_the_results": {"notes": ["By Löwdin's projections, Sb's p orbital along the axis of Vzz holds 1.37 electrons, and the two across it 1.35 each on average. These counts move charge from anions to cations, so they compare only between sites with like neighbours, and to about 0.03 electron. In our tests an imbalance of under 0.2 electron followed the gradient poorly.", "At Ca and Zr, a coarser mesh of k-points may change the gradient by up to a quarter, or by 0.04 × 10²¹ V/m² where it is small."]}, "run_times": {"this_property": ["r²SCAN+rVV10 single point with electric field gradients (6 atoms, 2,366 k-points): 10 s on 16 vCPUs (AMD EPYC).", "r²SCAN+rVV10 single point with electric field gradients (6 atoms, 1,152 k-points): 15 s on 4 vCPUs (AMD EPYC).", "r²SCAN+rVV10 single point (6 atoms, 512 k-points, spin-polarised): 50 s on 4 vCPUs (AMD EPYC).", "Together these used 7.0 vCPU-minutes."]}}